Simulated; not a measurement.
{"formula": "Ag2SeO4", "space_group": "Fddd", "property": "quasiparticle band gap", "method": {"name": "G₀W₀ from r²SCAN with the DFT code's correction for the incomplete basis, without phonons or spin–orbit coupling, but for the values that name the coupling", "program": "The DFT code, with the basis correction from", "known_error": "In our tests on 29 compounds of Ag, G₀W₀ from r²SCAN with the basis correction and the self-energy's diagonal alone missed 16 measured band gaps by 0.2 eV on average (by 7% in the median) and by 0.4 at worst, and was too wide in 4 and too narrow in 12. It lay from 0.27 eV below to 0.70 eV above the 13 measured optical gaps, which excitons can lower, and differed from them by 9% in the median. Spin–orbit coupling was included in those tests."}, "notes": ["For the gap with spin–orbit coupling, each band edge is moved as the coupling moves it in r²SCAN.", "Excitons absorb light below this gap: by some tens of meV in a covalent semiconductor, by up to several tenths of an eV in an oxide, and by 1 to 4 eV where molecular ions or separate groups, such as NO₂⁻ or VO₄³⁻, hold them.", "Coordinates of k are in the reciprocal axes of the conventional cell."], "caution": "Some of these results are doubtful; see the notes after them.", "structure": {"origin_choice": 2, "cell": {"a": 5.818, "b": 11.063, "c": 12.824}, "sites": [["Ag", "16f", 0.125, 0.427, 0.125], ["Se", "8a", 0.125, 0.125, 0.125], ["O", "32h", 0.0347, 0.2856, 0.4492]], "relaxed_in": "r²SCAN", "starting_structure": "a measured one from the Crystallography Open Database"}, "values": {"band_gap_eV": 2.97, "gap_type": "indirect", "valence_top_at": "near k = (0.6, 0, 0.25)", "conduction_bottom_at": "Γ", "least_direct_gap_eV": 3.17, "least_direct_gap_at": "Γ", "numerical_error_eV": 0.27, "quasiparticle_weight_at_valence_top": 0.76, "quasiparticle_weight_at_conduction_bottom": 0.82, "gap_between_the_same_states_in_r²SCAN_eV": 0.94, "gap_between_the_same_states_with_bare_exchange_eV": 10.5, "band_gap_with_spin_orbit_eV": 2.94, "least_direct_gap_with_spin_orbit_eV": 3.14}, "ground_state": {"method": "r²SCAN", "program": "dft", "energy_above_hull_meV_per_atom": 0, "band_gap_eV": 0.91, "magnetic_order": "none"}, "notes_on_the_results": {"notes": ["In r²SCAN the valence-band top is at a point near k = (0, 0, 0.8), where G₀W₀'s band is too near its own top to tell which is higher.", "On 64 k-points, with the screening and the empty bands cut off at 100 eV, G₀W₀'s gap is an unconverged 2.30 eV between the final edge states. Extrapolating the mesh, from 27 and 64 points, changes that by −0.01 eV. The DFT code's own correction for the incomplete basis, taken from two further runs on that finer mesh, one without it and one with it and with the program's own choice of bands and screening cutoff, changes it by +0.68 eV. An edge lies between the mesh's points, where the correction is interpolated. The numerical error is about ±0.27 eV, mostly from the basis. The basis's share of that error isn't measured for this crystal, but is taken as 40% of the correction, and at least 0.25 eV.", "G₀W₀ more than doubles r²SCAN's gap, so it depends more than usual on that start. In our tests on 14 such crystals (with an extrapolated basis), a start from HSE06 gave 0.1 to 1.3 eV more, with a median of 0.45.", "The compact d levels of Ag converge very slowly with the basis in GW, so where they form a band edge, the gap rests on the DFT code's correction for that basis, and may be off by a few tenths of an eV.", "As is usual, this G₀W₀ takes only the self-energy's diagonal, and linearises the quasiparticle equation. The weights Z are from the runs without the basis correction.", "The DFT code gives the quasiparticle levels and their correction for the basis, and our own scripts extrapolate them in k-points and interpolate them onto a denser mesh of k-points.", "The remaining notes are on the crystal's structure and ground state.", "Its cell's b ends 6% longer than in the measured structure from which it began, which is beyond the usual error."]}, "run_times": {"this_property": ["G₀W₀@r²SCAN quasiparticle energies with their ground state (14 atoms, 3×3×3 k-mesh, 547 bands, 100 eV screening cutoff): 29 s on 4 vCPUs (AMD EPYC).", "G₀W₀@r²SCAN quasiparticle energies with their ground state (14 atoms, 4×4×4 k-mesh, 547 bands, 100 eV screening cutoff): 28 s on 16 vCPUs (AMD EPYC).", "r²SCAN single point with band energies, 2 runs (14 atoms, 108 k-points): 11 s (bands at 1 k-point) and 12 s (bands at 14 k-points) on 4 vCPUs (AMD EPYC).", "G₀W₀@r²SCAN quasiparticle energies without the basis correction, with their ground state (14 atoms, 4×4×4 k-mesh, 547 bands, 100 eV screening cutoff): 5.8 min on 4 vCPUs (Intel Xeon).", "G₀W₀@r²SCAN quasiparticle energies with the basis correction, with their ground state (14 atoms, 4×4×4 k-mesh, 363 bands, 100 eV screening cutoff): 5.4 min on 4 vCPUs (Intel Xeon).", "r²SCAN+SOC single point with band energies (14 atoms, 96 k-points, with a search for the band edges over many further k-points): 19 s on 16 vCPUs (AMD EPYC).", "Together these used 61 vCPU-minutes."]}}